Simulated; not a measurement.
{"formula": "PbZnMnF6", "space_group": "P-31c", "property": "effective masses", "method": {"name": "r²SCAN+U without spin–orbit coupling or phonons, as the bare bands' conductivity masses, averaged over each edge's carriers at 300 K", "program": "The DFT code and BoltzTraP2 26.3.1"}, "notes": ["A carrier's mass is the harmonic mean over directions.", "The distance to the next band is the least at one k-point, among the states within 0.1 eV of the edge.", "A density-of-states mass is that of one band with both spins which would hold as many carriers.", "Spin–orbit coupling on its heavy atoms can change the masses markedly.", "The moments are held in their order, which a real crystal may have lost at 300 K. Another order, even of nearly the same energy, can halve or double a heavy mass.", "These masses can depend strongly on the U, and with the same U two codes differed by a quarter in one of our tests. Real carriers in such a crystal may hop as small polarons, which are left out.", "Coordinates of k are in the reciprocal axes of the conventional cell.", "The remaining notes are on the crystal's structure and ground state.", "In our tests on five chlorides and bromides, the gap in r²SCAN with a U was up to 1.5 eV too narrow. We have tested no fluoride, whose gap may be several eV too narrow.", "With spin–orbit coupling a gap in r²SCAN+U is usually too narrow, so it needn't be nearer the real one than the gap without.", "r²SCAN+U can choose the wrong magnetic order, or give one to a crystal that really has none."], "caution": "Some of these results are doubtful; see the notes after them.", "structure": {"cell": {"a": 5.47, "c": 10.389}, "sites": [["Pb", "2b", 0, 0, 0], ["Zn", "2c", "1/3", "2/3", 0.25], ["Mn", "2d", "2/3", "1/3", 0.25], ["F", "12i", 0.0116, 0.3695, 0.1422]], "relaxed_in": "r²SCAN+U (U = 1.7 eV on Mn)", "starting_structure": "a calculated one from the Alexandria database"}, "values": {"electron_mass_mₑ": 0.63, "electron_masses_by_direction_mₑ": {"in the ab plane": 0.62, "along c": 0.65}, "electron_density_of_states_mass_mₑ": 0.39, "effective_density_of_conduction_states_at_300_K_per_cm3": 6.1e+18, "conduction_bottom_at": "Γ", "distance_to_the_next_conduction_band_of_its_spin_eV": 1.07, "distance_to_the_conduction_bottom_of_the_other_spin_eV": 0.21, "hole_mass_mₑ": 4.1, "hole_masses_by_direction_mₑ": {"in the ab plane": 4.0, "along c": 4.2}, "hole_density_of_states_mass_mₑ": 3.3, "effective_density_of_valence_states_at_300_K_per_cm3": 1.5e+20, "valence_top_at": "near k = (0.66, −0.32, 0.39)", "distance_to_the_next_valence_band_of_its_spin_eV": 0.02, "distance_to_the_valence_top_of_the_other_spin_eV": 1.32}, "ground_state": {"method": "r²SCAN+U", "program": "dft", "energy_above_hull_meV_per_atom": 22, "magnetic_order": "ferromagnetic", "kind_of_order_is_decided_in_this_method": false}, "notes_on_the_results": {"notes": ["The remaining notes are on the crystal's structure and ground state.", "The magnetic order is undecided, since the lowest states are too close to rank with confidence.", "The gap depends on the order: in r²SCAN+U and on the same k-points, another state, with opposed spins and no net moment, has a gap that is 0.18 eV wider."], "on_the_method": {"known_error": "We have no test on magnets or on bands as narrow as its holes', whose masses depend strongly on the functional and the U, and whose real carriers often hop as small polarons."}}, "run_times": {"this_property": ["r²SCAN+U single point with band energies, 6 runs (18 atoms, 196 k-points, spin-polarised): from 16 s (bands at 1 k-point) to 68 s (bands at 320 k-points) on 16 vCPUs (Intel Xeon), summing to 4.2 min.", "BoltzTraP2, band interpolation and Boltzmann transport (18 atoms, 6 bands, 255 irreducible k-points): 6 s on 4 vCPUs (AMD EPYC).", "Together these used 68 vCPU-minutes."]}}